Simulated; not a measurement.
{"formula": "VCrB2", "space_group": "Amm2", "property": "plasma frequency and Fermi velocity", "method": {"name": "r²SCAN", "program": "The DFT code and BoltzTraP2 26.3.1", "known_error": "In our tests on 28 metals, its plasma frequencies missed the measured ones by 13% in the median and were mostly too high, most of all in the magnets Fe and FeSn, at 1.7 and 2.6 times the measured."}, "notes": ["BoltzTraP2 interpolated the bands from 864 irreducible k-points. The sums over the Fermi surface are at 300 K, without spin–orbit coupling. The plasma frequency is Drude's, unscreened. All electrons are taken to have one mean free path λ, which isn't calculated. Correlations that make electrons heavier are left out.", "The remaining notes are on the crystal's structure and ground state.", "r²SCAN puts the magnetic metals Cr, Fe and Co too low in energy beside many of their compounds, so one that has been made can seem unstable, most of all where that element is among its competing phases."], "values": {"plasma_frequency_eV": 4.97, "rms_fermi_velocity_1e5_m_per_s": 3.74, "resistivity_times_mean_free_path_1e-16_ohm_m2": 8.27, "lowest_plasma_frequency_eV": 4.24, "highest_plasma_frequency_eV": 5.34, "resistivity_times_mean_free_path_along_best_axis_1e-16_ohm_m2": 7.24, "resistivity_times_mean_free_path_along_worst_axis_1e-16_ohm_m2": 11.0}, "structure": {"cell": {"a": 2.926, "b": 2.971, "c": 7.891}, "sites": [["V", "2a", 0, 0, 0], ["Cr", "2b", 0.5, 0, 0.2938], ["B", "2a", 0, 0, 0.7118], ["B", "2b", 0.5, 0, 0.5847]], "relaxed_in": "r²SCAN", "starting_structure": "a calculated one from the Materials Project"}, "ground_state": {"method": "r²SCAN", "program": "dft", "energy_above_hull_meV_per_atom": 1, "magnetic_order": "none"}, "notes_on_the_results": {"notes": ["The plasma frequency is 5.34 eV along c, 5.24 along a and 4.24 along b, with a root mean square of 4.97. On their own k-mesh, these sums have 0.58 states per eV and atom at the Fermi level.", "The resistivity times λ is 7.24 × 10⁻¹⁶ Ω m² along c, 7.45 along a and 11.0 along b, with a harmonic mean of 8.27."]}, "run_times": {"this_property": ["r²SCAN single point with band energies, 3 runs (4 atoms, 1,350 k-points): from 12 s (bands at 342 k-points) to 15 s (bands at 864 k-points) on 4 vCPUs (AMD EPYC), summing to 40 s.", "BoltzTraP2, band interpolation and Boltzmann transport, 2 runs (4 atoms, 4 bands): 7 s (342 irreducible k-points) and 11 s (864 irreducible k-points) on 4 vCPUs (AMD EPYC).", "Together these used 3.9 vCPU-minutes."]}}